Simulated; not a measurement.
{"formula": "CsNaLiBr3", "space_group": "Cmcm", "property": "spin–orbit splittings at the band edges", "method": {"name": "r²SCAN with spin–orbit coupling", "program": "dft", "known_error": "In our tests on 11 semiconductors with no atom heavier than tellurium, r²SCAN's split-off energies were typically 5% under the measured ones (in Carrier and Wei, arXiv:cond-mat/0403409), while its gaps are usually too narrow, and its spin splittings have had only one test against measurement (Sakano et al., arXiv:1205.3005)."}, "notes": ["The bands, and so the gap, were made self-consistent with spin–orbit coupling, with no atom moved.", "The crystal has an inversion, which with time reversal keeps every level twofold, so no band's spins are split.", "The remaining notes are on the crystal's structure and ground state.", "The gap of a halide in r²SCAN+rVV10 is typically 25 to 35% too narrow, by our tests."], "caution": "Some of these results are doubtful; see the notes after them.", "structure": {"cell": {"a": 4.378, "b": 15.259, "c": 10.993}, "sites": [["Cs", "4c", 0, 0.2603, 0.25], ["Na", "4a", 0, 0, 0], ["Li", "4c", 0, 0.5374, 0.25], ["Br", "4c", 0, 0.9493, 0.25], ["Br", "8f", 0, 0.3738, 0.56]], "relaxed_in": "r²SCAN+rVV10", "starting_structure": "a guess, made by putting other elements into another crystal's structure, and relaxing or resizing it with learned potentials"}, "values": {"r²SCAN_gap_without_the_coupling_eV": 5.31, "r²SCAN_gap_with_the_coupling_eV": 5.15, "valence_top_at": "Γ", "conduction_bottom_at": "Γ", "valence_spin_splitting_meV": 0, "valence_spin_splitting_coefficient_α_eV_Å": 0, "conduction_spin_splitting_meV": 0, "conduction_spin_splitting_coefficient_α_eV_Å": 0}, "ground_state": {"method": "r²SCAN+rVV10", "program": "dft", "energy_above_hull_meV_per_atom": 4, "magnetic_order": "none"}, "notes_on_the_results": {"notes": ["Without the coupling, the valence edge at Γ has three levels within 26 meV. With it, the second pair of levels there lies 13 meV lower than the first, and the third 167 meV lower. The closest fit to one threefold level has a split-off energy of 159 meV. That doesn't count as a value, since without the coupling another level lies only 122 meV beyond them, and may be among those pairs.", "Without the coupling, the conduction edge isn't a threefold level that lies clear of the other bands, so it gets no split-off energy."]}, "run_times": {"this_property": ["r²SCAN single point, 2 runs (12 atoms): 10 s (48 k-points) and 12 s (120 k-points) on 4 vCPUs (Intel Xeon).", "r²SCAN single point with band energies (12 atoms, 48 k-points, bands at 49 k-points): 8 s on 16 vCPUs (AMD EPYC).", "r²SCAN single point with band energies (12 atoms, 48 k-points, bands at 4 k-points): 10 s on 4 vCPUs (Intel Xeon).", "r²SCAN+SOC single point with band energies (12 atoms, 48 k-points, with a search for the band edges over many further k-points): 8 s on 16 vCPUs (AMD EPYC).", "Together these used 6.4 vCPU-minutes."]}}